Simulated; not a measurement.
{"formula": "Mn3GeC", "space_group": "Pm-3m", "property": "relaxed structure and formation energy", "method": {"name": "r²SCAN", "program": "dft", "known_error": "On magnetic metals in our tests, it missed measured formation enthalpies by 0.08 eV per atom and volumes by 2% on average. Its competing phases and elements may have used any of our builds. Put on one zero, their energies agreed within 0.13 meV per atom in nine of ten, but about one magnetic run in fifty ended in another state."}, "notes": ["A learned potential took the relaxation's first steps, and DFT finished it. No distortion of lower symmetry was looked for, except any that an order of spins or orbitals brings, so the crystal may be unstable against one.", "In our tests the cohesive energies of 22 transition metals missed by 0.4 eV per atom on average, and a compound carries its elements' errors in proportion.", "The states at the Fermi level are averaged over about 0.1 eV.", "A real form can lie above another if it is made at high pressure or temperature. DFT can also misrank two forms, as r²SCAN puts rutile above anatase, and hcp Co above bcc.", "r²SCAN can give a metal moments that are too large, or that the real one lacks, and can choose the wrong order."], "caution": "Some of these results are doubtful; see the notes after them.", "structure": {"cell": {"a": 3.998}, "sites": [["Mn", "3c", 0, 0.5, 0.5], ["Ge", "1a", 0, 0, 0], ["C", "1b", 0.5, 0.5, 0.5]], "relaxed_in": "r²SCAN", "before_relaxation": {"source": "a calculated one from the Materials Project", "space_group": "Pm-3m", "cell": {"a": 3.793}, "sites": [["Mn", "3c", 0, 0.5, 0.5], ["Ge", "1a", 0, 0, 0], ["C", "1b", 0.5, 0.5, 0.5]]}}, "values": {"formation_energy_eV_per_atom": -0.099, "energy_above_hull_meV_per_atom": 53, "cohesive_energy_eV_per_atom": 4.33, "band_gap_eV": 0.0, "states_at_fermi_level_per_eV_per_atom": 0.67, "unenhanced_sommerfeld_coefficient_mJ_per_K2_per_mol_of_atoms": 1.57, "density_g_per_cm3": 6.48, "volume_Å3_per_atom": 12.78, "magnetic_order": "antiferromagnetic", "kind_of_order_is_decided_in_this_method": true, "net_moment_μB_per_formula_unit": 0.0, "dimensions_of_bonding": 3, "is_polar": false, "nearest_neighbours_Å": {"Mn–C": 2.0, "Mn–Ge": 2.83}, "neighbours": {"Mn": "2 C at 2.00 Å (180° apart), 8 Mn at 2.83 Å and 4 Ge at 2.83 Å", "Ge": "12 Mn at 2.83 Å [cuboctahedron]", "C": "6 Mn at 2.00 Å [CMn₆ octahedron]"}, "shortest_distances_of_other_pairs_Å": {"Ge–Ge": 4.0}, "lowest_mixture_of_other_formulas": [{"formula": "Mn5Ge3", "space_group": "P6_3/mcm", "share_of_atoms": 0.533, "formation_energy_eV_per_atom": -0.193, "structure_is_from": "the Materials Project"}, {"formula": "Mn2C", "space_group": "Pnnm", "share_of_atoms": 0.4, "formation_energy_eV_per_atom": -0.077, "structure_is_by_analogy": true}, {"formula": "C", "share_of_atoms": 0.067}], "energy_above_that_mixture_meV_per_atom": 35}, "measured": ["Measured on Mn3GeC (I4/mcm): volume 11.68 Å³/atom (diffraction)."], "notes_on_the_results": {"notes": ["The hull is built from a list of measured and predicted phases of these elements, in the same method. Most of those were relaxed by a learned potential and then loosely by DFT, which in a few left the potential's cell as it was. Where a further search of such a phase's structure and magnetic order ended lower and lowers the hull, that result counts.", "The formation energy is relative to antiferromagnetic δ-Mn (lower in r²SCAN than its usual form), diamond Ge and graphite.", "The crystal lies 53 meV per atom above another structure of this formula, one built by analogy with a form of V₃GeC, in space group Cmcm. That structure has a formation energy of −0.151 eV per atom and 11.8 Å³ per atom, and is listed with 10 atoms in its primitive cell. On its own mesh of k-points, that structure's gap is zero in r²SCAN.", "The relaxed crystal is itself among the listed phases, one from the Materials Project, and the Materials Project or the COD lists a sample in its space group.", "In its magnetic order, a distortion strains the crystal by up to 2.9%, which is averaged out in the structure that is given."]}, "run_times": {"relaxation_and_ground_state": ["r²SCAN single point, 9 runs (spin-polarised): from 5 s (5 atoms, 256 k-points) to 14 s (10 atoms, 432 k-points, light settings) on 4 vCPUs (AMD EPYC), summing to 71 s.", "r²SCAN single point (10 atoms, 9×9×9 k-mesh, spin-polarised): 8 s on 16 vCPUs (AMD EPYC).", "r²SCAN relaxation, 2 runs (5 atoms, spin-polarised): 8 s (9×9×9 k-mesh, 5 steps) and 13 s (686 k-points, 9 steps) on 4 vCPUs (AMD EPYC).", "r²SCAN relaxation, 2 runs (10 atoms, spin-polarised, 7 steps): 10 s (7×7×7 k-mesh) and 13 s (294 k-points) on 16 vCPUs (AMD EPYC).", "r²SCAN single point with band energies (10 atoms, 9×9×9 k-mesh, bands at 189 k-points, spin-polarised): 14 s on 16 vCPUs (AMD EPYC).", "Together these used 18 vCPU-minutes."]}}